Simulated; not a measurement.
{"material": "amorphous SiO₂/largely crystalline HfO₂ with an oxide layer of 50% Cs and 50% Hg", "family": "dipole layers between amorphous silica and largely crystalline hafnia", "design": {"dopant": "Hg", "codopant": "Cs", "share": 50}, "added_cations_1e14_per_cm2": {"Cs": 3.63, "Hg": 3.63}, "method": "Learned potentials made this structure. NEP89 quenched the two films, and PET-MAD relaxed them, and then, with every mass set to 25 u, melted the middle of the stack at 5000 K, held it at 3200 K for 4.5 ps, cooled it to 1400 K in 9 ps and then to 100 K, and relaxed it. r²SCAN at 500 eV (PAW, Γ point, dipole correction) then relaxed it for up to 12 steps, towards 0.12 eV/Å. Atoms tagged 0 stayed where the potentials put them, and those tagged 2 moved as one body. The undoped stacks' and crystalline oxides' values were calculated beforehand in the DFT code, with the same PAW files. A threshold shift is the vacuum step of a blank, which is the same stack with a layer of HfO₂, less this stack's.", "check_against_measurements": "This method missed its check: for six elements, differences between mean shifts were 0.32 V off, where 0.25 was allowed and predicting no change gives 0.44. That supports a large change's direction, and not its size. The other quantities are unchecked. No measured shift was compared for Cs. No measured shift was compared for Hg.", "limits": "There is no silicon channel, gate metal or fixed charge, and the layer was put at the interface by hand. The potentials have no explicit long-range electrostatics. PET-MAD's energies favour large dipoles more than r²SCAN's do, so it probably exaggerates differences between layers. The slab's free faces can set its gap. The melt's height is fixed by an assumed volume for each oxide, which the added thickness mostly repeats.", "note": "This is one small glass. Its step scatters from glass to glass by 0.6 to 1.2 V, depending on the layer, so only the mean of many is a prediction. A state's shares are as the DFT code divides it among the atoms, and another division would give other shares.", "zero_of_the_shifts": "The blank only adds HfO₂ to HfO₂, which should shift nothing, yet its vacuum step lies 0.26 ± 0.05 V from that of the stack with no layer, for an unknown cause. So the zero of these shifts is unsure by about that much, and those from the blank were mostly more negative than the measured ones.", "threshold_shift_of_all_cells_V": {"mean": -1.656, "standard_error": 0.107, "cells": 99, "mean_from_the_stack_with_no_layer": -1.392}, "r2SCAN": {"vacuum_step_hafnia_less_silica_eV": -0.865, "slab_gap_eV": 2.192, "highest_filled_state_shares": {"Si": 0.0, "O": 0.95, "Hf": 0.05, "Cs": 0.0, "Hg": 0.0}, "lowest_empty_state_shares": {"Si": 0.01, "O": 0.5, "Hf": 0.03, "Cs": 0.03, "Hg": 0.44}, "threshold_shift_V": -0.554, "largest_force_left_eV_per_angstrom": 0.093, "dopants": {"Cs": {"effective_coordination_number": 6.01, "oxygen_bond_angstrom": 3.085, "share_of_its_oxygens_on_Si": 0.62, "share_of_its_oxygens_on_Hf": 0.38}, "Hg": {"effective_coordination_number": 2.66, "oxygen_bond_angstrom": 2.13, "share_of_its_oxygens_on_Si": 0.25, "share_of_its_oxygens_on_Hf": 0.75}}, "Si_O_Si_bridges": 47, "oxygens_on_one_Si": 3, "O_O_bonds": 0}, "structure_from_the_learned_potentials": {"cell_angstrom": [10.5, 10.5, 30.0], "elements": "Si O O Si Si Si Si O O Si Si O Si O O O O O O Si O O Si O O O O Si O Si O Si O O O O O O Si O O O Si O Si O Si Si O Si O Si Si O O Si O O O O O O O Si O Si O O O O O O O O O Hf Hf Hf O O O Hf O Hf O Hf O Hf Hf Hf O O O Hf O O Hf Hf O O Hf Hf O O O Hf O O Hf O O Hf O O O O O Hf Hf O O Hf O O Hf O O Hf Hf O O O O O O O O O O O Hf O O O Cs Hg O Hg O Cs O Hg O O Cs O Hg Cs", "tags": "00011000001101010111011001100101111101110100111110001101111001001010101012121222221222212211211211212121112211121121212211221222211121121121112211111111111111", "positions_angstrom": [[0.76, 0.581, 6.04], [4.452, 4.374, 8.206], [8.65, 3.185, 6.929], [2.284, 3.661, 11.896], [10.119, 7.479, 12.716], [4.683, 7.5, 6.739], [5.706, 1.906, 6.132], [0.191, 9.733, 6.747], [2.17, 0.05, 5.388], [8.631, 1.666, 6.34], [6.192, 6.872, 10.647], [4.726, 6.423, 10.182], [9.533, 9.768, 7.889], [0.664, 8.252, 11.775], [4.379, 6.017, 6.127], [6.756, 5.783, 11.693], [1.183, 1.844, 6.965], [1.538, 0.754, 10.63], [8.995, 8.539, 13.267], [9.855, 3.519, 10.496], [5.341, 3.475, 5.868], [5.79, 10.178, 9.489], [8.203, 5.265, 12.345], [3.704, 10.429, 7.642], [3.813, 7.754, 8.095], [4.773, 0.284, 11.851], [9.325, 6.361, 11.89], [9.352, 4.511, 7.533], [2.787, 3.875, 6.229], [2.125, 6.224, 13.856], [4.206, 8.718, 5.749], [8.558, 10.102, 12.884], [10.076, 9.97, 9.423], [8.065, 0.253, 14.307], [2.077, 3.379, 18.936], [8.653, 3.908, 11.539], [7.197, 1.58, 5.59], [5.937, 8.306, 11.376], [3.171, 4.415, 9.26], [2.295, 4.708, 13.172], [8.646, 0.603, 7.582], [3.438, 4.102, 10.821], [1.56, 3.396, 7.177], [2.054, 3.38, 8.722], [3.434, 7.13, 9.502], [0.794, 3.77, 11.25], [2.259, 8.518, 11.899], [3.082, 0.794, 11.358], [2.869, 8.312, 10.414], [7.62, 7.162, 7.888], [9.89, 1.242, 5.347], [4.726, 0.668, 8.673], [5.918, 9.931, 11.107], [2.846, 2.181, 12.331], [8.622, 8.436, 7.885], [10.454, 0.56, 10.587], [7.205, 6.915, 9.415], [3.804, 1.289, 9.863], [7.937, 5.074, 13.881], [9.582, 4.357, 9.129], [0.354, 4.46, 6.898], [2.614, 9.985, 12.393], [4.675, 0.869, 5.413], [4.265, 4.461, 6.582], [9.729, 1.954, 10.154], [3.661, 10.243, 6.017], [2.445, 5.885, 9.233], [8.454, 5.859, 7.304], [2.854, 7.337, 12.876], [5.608, 1.663, 7.75], [9.839, 0.23, 12.099], [6.298, 7.531, 7.001], [2.393, 5.055, 20.866], [6.596, 1.576, 24.651], [1.315, 8.412, 17.04], [5.158, 1.575, 23.125], [6.192, 1.567, 19.125], [10.414, 5.07, 23.121], [6.27, 10.324, 22.838], [9.041, 5.069, 24.589], [3.745, 6.83, 22.646], [10.408, 1.574, 23.122], [7.593, 8.538, 20.696], [5.156, 8.576, 23.131], [3.743, 10.328, 22.643], [7.744, 10.323, 24.223], [9.003, 3.315, 22.638], [3.513, 6.824, 20.517], [7.746, 6.823, 24.223], [7.747, 3.32, 24.221], [5.602, 8.546, 16.947], [10.136, 6.766, 19.026], [3.785, 8.58, 24.603], [0.935, 5.072, 19.49], [7.629, 1.556, 20.594], [8.996, 6.825, 22.638], [3.512, 10.379, 20.476], [8.717, 10.266, 20.469], [1.344, 8.575, 24.65], [10.137, 5.082, 21.025], [2.494, 6.825, 24.228], [8.717, 3.338, 20.514], [6.279, 3.323, 22.83], [10.14, 1.59, 20.939], [2.833, 6.199, 15.283], [3.536, 3.301, 20.492], [1.03, 3.322, 22.83], [6.602, 5.071, 24.651], [0.869, 1.622, 19.314], [10.098, 10.285, 19.002], [2.11, 6.73, 18.975], [2.495, 3.323, 24.224], [4.861, 3.37, 18.938], [2.391, 8.582, 20.686], [1.023, 6.825, 22.837], [4.905, 8.565, 20.896], [1.021, 10.326, 22.837], [8.731, 6.841, 20.496], [2.491, 10.326, 24.227], [9.037, 8.575, 24.593], [7.612, 5.102, 20.841], [6.113, 8.566, 19.187], [3.786, 1.575, 24.599], [3.752, 3.321, 22.642], [6.175, 5.084, 19.408], [6.271, 6.826, 22.84], [1.35, 5.072, 24.65], [10.408, 8.576, 23.123], [5.163, 5.072, 23.126], [7.356, 3.454, 18.942], [6.699, 1.591, 17.013], [10.145, 8.551, 20.941], [8.993, 10.326, 22.636], [4.906, 5.072, 20.986], [4.906, 1.61, 20.922], [6.597, 8.574, 24.653], [2.362, 1.614, 20.737], [4.852, 10.393, 18.979], [1.344, 1.578, 24.652], [2.066, 10.398, 18.948], [0.94, 8.536, 19.275], [10.094, 3.43, 19.04], [3.79, 5.074, 24.595], [9.037, 1.57, 24.596], [3.232, 3.292, 16.219], [8.723, 1.738, 16.987], [7.329, 6.762, 18.892], [6.724, 9.98, 15.829], [7.349, 10.224, 18.88], [6.15, 2.645, 12.847], [4.825, 6.752, 18.97], [0.831, 10.311, 16.577], [0.308, 1.742, 16.998], [0.526, 6.718, 13.877], [5.644, 7.008, 14.192], [7.347, 10.327, 11.798], [3.462, 8.029, 16.838], [9.308, 5.892, 16.27]]}, "structure_after_r2SCAN": {"cell_angstrom": [10.5, 10.5, 30.0], "elements": "Si O O Si Si Si Si O O Si Si O Si O O O O O O Si O O Si O O O O Si O Si O Si O O O O O O Si O O O Si O Si O Si Si O Si O Si Si O O Si O O O O O O O Si O Si O O O O O O O O O Hf Hf Hf O O O Hf O Hf O Hf O Hf Hf Hf O O O Hf O O Hf Hf O O Hf Hf O O O Hf O O Hf O O Hf O O O O O Hf Hf O O Hf O O Hf O O Hf Hf O O O O O O O O O O O Hf O O O Cs Hg O Hg O Cs O Hg O O Cs O Hg Cs", "tags": "00011000001101010111011001100101111101110100111110001101111001001010101012121222221222212211211211212121112211121121212211221222211121121121112211111111111111", "positions_angstrom": [[0.76, 0.581, 6.04], [4.452, 4.374, 8.206], [8.65, 3.185, 6.929], [2.292, 3.607, 11.856], [10.099, 7.414, 12.581], [4.683, 7.5, 6.739], [5.706, 1.906, 6.132], [0.191, 9.733, 6.747], [2.17, 0.05, 5.388], [8.631, 1.666, 6.34], [6.186, 6.824, 10.626], [4.719, 6.392, 10.156], [9.533, 9.768, 7.889], [0.671, 8.193, 11.676], [4.379, 6.017, 6.127], [6.734, 5.682, 11.618], [1.183, 1.844, 6.965], [1.615, 0.682, 10.546], [8.994, 8.506, 13.109], [9.884, 3.466, 10.443], [5.341, 3.475, 5.868], [5.759, 10.113, 9.445], [8.191, 5.164, 12.229], [3.704, 10.429, 7.642], [3.813, 7.754, 8.095], [4.781, 0.194, 11.826], [9.284, 6.293, 11.775], [9.352, 4.511, 7.533], [2.787, 3.875, 6.229], [2.081, 6.174, 13.768], [4.206, 8.718, 5.749], [8.614, 10.074, 12.713], [10.118, 9.915, 9.394], [8.177, 0.308, 14.103], [2.017, 3.683, 18.26], [8.654, 3.794, 11.464], [7.197, 1.58, 5.59], [5.955, 8.247, 11.38], [3.174, 4.412, 9.254], [2.301, 4.656, 13.12], [8.646, 0.603, 7.582], [3.448, 4.071, 10.803], [1.56, 3.396, 7.177], [2.054, 3.38, 8.722], [3.434, 7.12, 9.492], [0.798, 3.722, 11.232], [2.255, 8.489, 11.866], [3.116, 0.747, 11.34], [2.907, 8.322, 10.397], [7.62, 7.162, 7.888], [9.89, 1.242, 5.347], [4.726, 0.668, 8.673], [5.926, 9.861, 11.053], [2.848, 2.13, 12.306], [8.622, 8.436, 7.885], [10.534, 0.532, 10.499], [7.21, 6.903, 9.409], [3.865, 1.311, 9.882], [7.923, 4.917, 13.754], [9.582, 4.357, 9.129], [0.354, 4.46, 6.898], [2.595, 9.955, 12.387], [4.675, 0.869, 5.413], [4.265, 4.461, 6.582], [9.828, 1.918, 10.03], [3.661, 10.243, 6.017], [2.435, 5.879, 9.242], [8.454, 5.859, 7.304], [2.838, 7.292, 12.824], [5.608, 1.663, 7.75], [9.908, 0.216, 11.992], [6.298, 7.531, 7.001], [2.309, 5.37, 20.189], [6.509, 1.894, 23.964], [1.188, 8.699, 16.387], [5.071, 1.893, 22.438], [6.124, 1.879, 18.434], [10.326, 5.388, 22.434], [6.183, 10.642, 22.151], [8.954, 5.387, 23.902], [3.657, 7.148, 21.958], [10.321, 1.892, 22.435], [7.514, 8.852, 20.033], [5.069, 8.894, 22.444], [3.655, 10.646, 21.956], [7.656, 10.641, 23.536], [8.916, 3.633, 21.95], [3.431, 7.143, 19.851], [7.659, 7.141, 23.536], [7.66, 3.638, 23.534], [5.498, 8.763, 16.404], [10.078, 7.101, 18.389], [3.698, 8.898, 23.916], [0.885, 5.382, 18.812], [7.55, 1.873, 19.888], [8.909, 7.143, 21.951], [3.427, 10.701, 19.79], [8.643, 10.583, 19.784], [1.257, 8.893, 23.963], [10.058, 5.387, 20.329], [2.406, 7.143, 23.54], [8.65, 3.655, 19.824], [6.192, 3.641, 22.143], [10.052, 1.905, 20.248], [2.745, 6.146, 15.21], [3.462, 3.608, 19.812], [0.943, 3.64, 22.143], [6.515, 5.389, 23.964], [0.79, 1.933, 18.632], [10.032, 10.604, 18.323], [2.046, 7.052, 18.303], [2.408, 3.641, 23.537], [4.803, 3.668, 18.268], [2.306, 8.907, 19.998], [0.936, 7.143, 22.15], [4.814, 8.868, 20.222], [0.934, 10.644, 22.15], [8.655, 7.157, 19.829], [2.404, 10.644, 23.54], [8.95, 8.893, 23.906], [7.53, 5.412, 20.175], [6.04, 8.873, 18.544], [3.699, 1.893, 23.912], [3.664, 3.639, 21.954], [6.106, 5.39, 18.746], [6.184, 7.144, 22.152], [1.263, 5.39, 23.963], [10.32, 8.894, 22.436], [5.075, 5.39, 22.439], [7.304, 3.791, 18.243], [6.585, 1.894, 16.334], [10.057, 8.885, 20.262], [8.906, 10.644, 21.949], [4.818, 5.386, 20.303], [4.818, 1.928, 20.239], [6.51, 8.892, 23.966], [2.271, 1.927, 20.06], [4.792, 10.709, 18.316], [1.257, 1.896, 23.964], [2.013, 10.728, 18.243], [0.852, 8.866, 18.597], [10.034, 3.741, 18.353], [3.703, 5.392, 23.908], [8.949, 1.888, 23.909], [3.237, 3.111, 15.681], [8.618, 2.026, 16.3], [7.26, 7.064, 18.223], [6.675, 10.069, 15.367], [7.29, 10.512, 18.183], [6.194, 2.541, 12.926], [4.738, 7.053, 18.294], [0.692, 10.582, 15.896], [0.194, 2.025, 16.303], [0.483, 6.627, 13.73], [5.649, 6.709, 14.228], [7.385, 10.287, 11.652], [3.325, 8.112, 16.37], [9.218, 5.787, 15.98]]}, "run_times": ["melt and quench of 2 cells with the learned potential PET-MAD, 64 runs (158 atoms): 2,548 to 8,130 s each on 4 vCPUs (AMD EPYC, Intel Xeon).", "r²SCAN relaxation, 119 runs (158 atoms): 164 to 1,508 s each on 16 vCPUs (AMD EPYC, Intel Xeon).", "HSE06 single point, 3 runs (158 atoms): 474 to 675 s each on 16 vCPUs (AMD EPYC)."]}